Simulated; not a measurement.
{"formula": "FeBr2·4H2O", "space_group": "P2_1/c", "property": "magnetic ordering temperature, exchange couplings and magnons", "method": {"name": "r²SCAN+U+rVV10 (U = 2.5 eV on Fe) fit to collinear orders' energies, with a classical Monte Carlo", "program": "The DFT code and UppASD 6.0.2", "known_error": "On oxides and fluorides with a U it was mostly too low, and came within a quarter of the measured ordering temperature for 7 of 9 in our first test but only 1 of 11 in a second, where it gave 0.1 to 2 times the measured one, and it was far too high for a ferromagnetic iodide."}, "notes": ["These values belong to the calculated collinear order, which may well not be the real one, and another order would have others.", "The couplings are from the energies of collinear orders, with the relaxed crystal held. 18 runs were made, in cells of up to 60 atoms. The k-meshes have 12 to 24 points.", "The model leaves out anisotropy, which can hold a collinear order against a small gain.", "The Curie–Weiss temperature is much rougher than an ordering temperature, and can have the wrong sign where couplings compete.", "A coupling's neighbours are the number of such pairs that an atom of its first site has, on average.", "With the same couplings, quantum spins S would have mean-field and Curie–Weiss temperatures (S + 1)/S times as large as these classical ones.", "With a U the couplings and magnons may still be too strong. Classical spins order too low, which can hide that in the temperature.", "The remaining notes are on the crystal's structure and ground state.", "In our tests on oxides, the gap in r²SCAN with a U missed measured ones by 0.5 eV on average, and was about as often too wide as too narrow.", "r²SCAN+U+rVV10 can choose the wrong magnetic order, or give one to a crystal that really has none."], "caution": "Some of these results are doubtful; see the notes after them.", "structure": {"cell": {"a": 6.114, "b": 6.973, "c": 8.609, "beta": 110.57}, "sites": [["Fe", "2a", 0, 0, 0], ["O", "4e", 0.0006, 0.0002, 0.246], ["O", "4e", 0.2351, 0.2263, 0.0582], ["H", "4e", 0.1076, 0.5681, 0.213], ["H", "4e", 0.1099, 0.5671, 0.8409], ["H", "4e", 0.3406, 0.2341, 0.9954], ["H", "4e", 0.3402, 0.2343, 0.1738], ["Br", "4e", 0.3405, 0.7373, 0.0848]], "relaxed_in": "r²SCAN+U+rVV10 (U = 2.5 eV on Fe)", "starting_structure": "a calculated one from the Materials Project"}, "values": {"curie_temperature_K": null, "mean_field_temperature_K": null, "curie_weiss_temperature_K": -2.5, "model_keeps_the_order": false, "magnon_bandwidth_meV": null, "mean_spins_with_what_they_induce_μB": {"Fe": 4.0}, "chief_couplings": [{"pair": "Fe–Fe", "distance_Å": 5.54, "neighbours": 4, "J_meV": -0.02}, {"pair": "Fe–Fe", "distance_Å": 6.11, "neighbours": 2, "J_meV": -0.14}, {"pair": "Fe–Fe", "distance_Å": 6.97, "neighbours": 2, "J_meV": -0.1}, {"pair": "Fe–Fe", "distance_Å": 8.63, "neighbours": 2, "J_meV": -0.01}, {"pair": "Fe–Fe", "distance_Å": 9.27, "neighbours": 2, "J_meV": -0.03}]}, "ground_state": {"method": "r²SCAN+U+rVV10", "program": "dft", "energy_above_hull_meV_per_atom": 0, "magnetic_order": "ferromagnetic", "kind_of_order_is_decided_in_this_method": false}, "notes_on_the_results": {"notes": ["They are fitted to E = −Σ J e·e over pairs of unit vectors, so a positive J favours parallel spins. There are 7 couplings, out to 9.3 Å, which take in those of longer bonds. Of the couplings, 2 are too small to tell from none, and taken as none. The fit has no separate term for one bond within that reach, at 9.27 Å, so its coupling is either missing or taken in by others. The fit misses the energies by 0.00 meV per spin, where those energies span 0.53 meV per spin. One of the orders lies 0.53 meV per spin below the calculated order.", "All of one atom's couplings add up to: Fe −0.64 meV.", "Cooled in UppASD, the model ends in a spiral with a period of about 8.5 Å, 0.53 meV per spin below this order. In that state the Fe–Fe pairs at 6.11 Å that are parallel in this order have a mean cosine of −1.00, and the Fe–Fe pairs at 6.97 Å that are parallel in this order have a mean cosine of −0.96.", "In a classical Monte Carlo (UppASD) the cooled state orders at 0.89 K, against 1.7 K in mean field. Since that state isn't the collinear order that was calculated, neither of its temperatures is given as a value.", "The remaining notes are on the crystal's structure and ground state.", "The magnetic order is undecided, since the lowest states are too close to rank with confidence.", "The gap depends on the order: in r²SCAN+U+rVV10 and on the same k-points, another state, with opposed spins and no net moment, has a gap that is 0.06 eV wider."]}, "run_times": {"this_property": ["r²SCAN+U+rVV10 single point, 18 runs (spin-polarised): from 9 s (30 atoms, 24 k-points) to 25 s (60 atoms, 12 k-points) on 16 vCPUs, summing to 4.4 min.", "UppASD, classical Heisenberg Monte Carlo temperature scan with the model's ground state (2 spins and 12 couplings per cell, supercells of some thousands of spins): 27 s on 16 vCPUs (Intel Xeon).", "Together these used 77 vCPU-minutes."]}}